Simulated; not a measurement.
{"formula": "LiLaNp2O8", "space_group": "Cmmm", "property": "electric field gradients and quadrupole couplings", "method": {"name": "r²SCAN+U (U = 1 eV on Np)", "program": "dft", "known_error": "In our tests on 74 crystals, none a known magnet or with a U, 83 quadrupole couplings lay typically 10% from the measured ones, but small ones can be far off, and in four salts with nearly degenerate d orbitals Fe's Mössbauer splittings were mostly 1.6 to 3 times too large."}, "notes": ["The gradients are for atoms at rest. Vzz is the tensor's principal value of largest size. A coupling is the size of eQVzz/h, for the isotope's tabulated quadrupole moment Q (Stone, IAEA, INDC(NDS)-0833, 2021). A site's number counts its element's sites in the structure's order.", "Spin–orbit coupling is left out, which can move the gradients at and beside Np. In our tests it moved some heavy elements' by next to nothing, and Bi's in Bi₂Se₃ by over half.", "The gradients are those of the magnetic state, whose order, uneven filling of the orbitals or slight distortion can give a site a gradient or an asymmetry that the structure's symmetry forbids. Where it makes a site's atoms differ, the largest is given. An NQR line leaves out the hyperfine field of that order, which would split it.", "The remaining notes are on the crystal's structure and ground state.", "The ground state's moments on neptunium are the spins alone, without the orbital moments that spin–orbit coupling brings. The real moments on neptunium, and their order, may be quite different, or they may vanish.", "With spin–orbit coupling a gap in r²SCAN+U is usually too narrow, so it needn't be nearer the real one than the gap without.", "r²SCAN+U can choose the wrong magnetic order, or give one to a crystal that really has none."], "caution": "Some of these results are doubtful; see the notes after them.", "values": {"sites": {"Li": {"Vzz_1e21_V_per_m2": -0.054, "asymmetry": 0.48, "isotope": "7Li", "quadrupole_coupling_size_MHz": 0.052, "highest_NQR_line_MHz": 0.027}, "La": {"Vzz_1e21_V_per_m2": 9.63, "asymmetry": 0.37, "Vzz_axis": "along a", "isotope": "139La", "quadrupole_coupling_size_MHz": 47.9, "highest_NQR_line_MHz": 10.1}, "Np": {"Vzz_1e21_V_per_m2": null}, "O1": {"Vzz_1e21_V_per_m2": -5.51, "asymmetry": 0.04, "isotope": "17O", "quadrupole_coupling_size_MHz": 3.41, "highest_NQR_line_MHz": 1.02}, "O2": {"Vzz_1e21_V_per_m2": -3.02, "asymmetry": 0.96, "isotope": "17O", "quadrupole_coupling_size_MHz": 1.87, "highest_NQR_line_MHz": 0.497}, "O3": {"Vzz_1e21_V_per_m2": 4.0, "asymmetry": 0.28, "isotope": "17O", "quadrupole_coupling_size_MHz": 2.48, "highest_NQR_line_MHz": 0.732}}}, "structure": {"cell": {"a": 6.862, "b": 7.357, "c": 7.002}, "sites": [["Li", "2a", 0, 0, 0], ["La", "2d", 0, 0, 0.5], ["Np", "4l", 0, 0.5, 0.2406], ["O", "4i", 0, 0.3261, 0], ["O", "4j", 0, 0.3252, 0.5], ["O", "8o", 0.2209, 0, 0.2349]], "relaxed_in": "r²SCAN+U (U = 1 eV on Np)", "starting_structure": "a calculated one from the Alexandria database"}, "ground_state": {"method": "r²SCAN+U", "program": "dft", "energy_above_hull_meV_per_atom": 56, "magnetic_order": "antiferromagnetic"}, "notes_on_the_results": {"notes": ["In 10²¹ V/m², Vzz comes out as −83.8 (asymmetry 0.38) at Np. That isn't given as a value, since the f shell may be partly filled, and this calculation can't be relied on for which of its orbitals are filled.", "Where the asymmetry is near 1, Vzz's sign and axis say little.", "The remaining notes are on the crystal's structure and ground state.", "The electrons with a U may settle in several states, and this is the lowest that a search found in this cell."]}, "run_times": {"this_property": ["r²SCAN+U single point with electric field gradients (12 atoms, 216 k-points, spin-polarised): 3.2 min on 4 vCPUs (Intel Xeon)."]}}